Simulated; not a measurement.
{"formula": "Ti3AuZn2", "space_group": "P4/mmm", "property": "Bader charges", "method": {"name": "r²SCAN, with Bader's analysis of the density", "program": "our DFT code", "known_error": "In our tests on over 100 crystals, our DFT code's and VASP's mean charges of an element differed by 0.01 e in the median, and by about 0.3 e at most, in perchlorates, where our DFT code's match a calculation with all the electrons."}, "notes": ["Sites are numbered by element in the order of the structure's list, and are given only where an element's atoms differ by 0.05 e or more.", "A Bader charge is not an oxidation state: in a salt it's usually smaller, and in an alloy it also counts how the atoms share the space.", "Our own script averages the atoms' charges, and gives any maximum of the density on a bond between two like atoms of a non-metal or metalloid to those atoms.", "Electrons between the atoms, as in an electride, count as an atom's unless the density has a maximum there.", "The values leave out spin–orbit coupling.", "The remaining notes are on the crystal's structure and ground state.", "r²SCAN can give a metal moments that are too large, or that the real one lacks, and can choose the wrong order."], "caution": "The crystal's structure or ground state is in some doubt; see the notes after the results.", "values": {"mean_charges_e": {"Ti": 1.11, "Au": -1.25, "Zn": -1.04}, "charges_of_unlike_sites_e": {"Ti1": 1.02, "Ti2": 1.15}, "mean_basin_volumes_Å3": {"Ti": 11.9, "Au": 22.1, "Zn": 18.8}}, "structure": {"cell": {"a": 2.858, "c": 11.683}, "sites": [["Ti", "1a", 0, 0, 0], ["Ti", "2g", 0, 0, 0.3255], ["Au", "1d", 0.5, 0.5, 0.5], ["Zn", "2h", 0.5, 0.5, 0.1635]], "relaxed_in": "r²SCAN", "starting_structure": "a calculated one from the Alexandria database"}, "ground_state": {"method": "r²SCAN", "program": "our DFT code", "energy_above_hull_meV_per_atom": 41, "magnetic_order": "antiferromagnetic", "kind_of_order_is_decided_in_this_method": false}, "notes_on_the_results": {"notes": ["The remaining notes are on the crystal's structure and ground state.", "The magnetic order is undecided, since the lowest states are too close to rank with confidence."]}, "run_times": {"this_property": ["Our DFT code, r²SCAN single point with Bader charges (12 atoms, 576 k-points, spin-polarised): 31 s on 16 vCPUs (AMD EPYC)."]}}